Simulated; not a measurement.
{"formula": "Ca2VN3", "space_group": "Cmc2_1", "property": "Bader charges", "method": {"name": "r²SCAN, with Bader's analysis of the density", "program": "our DFT code", "known_error": "In our tests on over 100 crystals, our DFT code's and VASP's mean charges of an element differed by 0.01 e in the median, and by about 0.3 e at most, in perchlorates, where our DFT code's match a calculation with all the electrons."}, "notes": ["Sites are numbered by element in the order of the structure's list, and are given only where an element's atoms differ by 0.05 e or more.", "A Bader charge is not an oxidation state: in a salt it's usually smaller, and in an alloy it also counts how the atoms share the space.", "Our own script averages the atoms' charges, and gives any maximum of the density on a bond between two like atoms of a non-metal or metalloid to those atoms.", "The remaining notes are on the crystal's structure and ground state.", "The gap in r²SCAN is typically 20 to 30% too narrow, by our tests."], "caution": "The crystal's structure or ground state is in some doubt; see the notes after the results.", "values": {"mean_charges_e": {"Ca": 1.48, "V": 1.95, "N": -1.64}, "charges_of_unlike_sites_e": {"N1": -1.56, "N2": -1.68}, "mean_basin_volumes_Å3": {"Ca": 13.2, "V": 8.1, "N": 18.6}}, "structure": {"cell": {"a": 10.998, "b": 6.389, "c": 5.137}, "sites": [["Ca", "8b", 0.1598, 0.1748, 0], ["V", "4a", 0, 0.342, 0.4656], ["N", "4a", 0, 0.3947, 0.1184], ["N", "8b", 0.1363, 0.1962, 0.5207]], "relaxed_in": "r²SCAN", "starting_structure": "a guess, made by putting other elements into another crystal's structure, and relaxing or resizing it with learned potentials"}, "ground_state": {"method": "r²SCAN", "program": "our DFT code", "energy_above_hull_meV_per_atom": 50, "magnetic_order": "none"}, "notes_on_the_results": {"notes": ["The remaining notes are on the crystal's structure and ground state.", "The crystal lies 50 meV per atom above another structure of this formula, a measured one (COD 8100807) in space group C2/c."]}, "run_times": {"this_property": ["Our DFT code, r²SCAN single point with Bader charges (12 atoms, 216 k-points): 13 s on 4 vCPUs (AMD EPYC)."]}}